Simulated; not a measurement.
{"formula": "Fe3Al8", "space_group": "C2/c", "property": "surface energy and work function", "of": {"face": "(0 0 1)", "termination": "Al, with Fe at 0.23 Å, Al at 0.49 Å and Al at 0.76 Å beneath it as cut"}, "method": {"name": "r²SCAN on a slab", "program": "dft", "known_error": "In our r²SCAN tests on four faces of Fe and Ni, work functions were 0.25 to 1.0 eV too low, and Fe's mean surface energy matched measurement; other magnets' are untested."}, "notes": ["The slab was started in the crystal's magnetic order, and no other was tried at the face.", "The surface stress is rough: in our test on one face of a metal, it went from 0.8 to 1.9 N/m with the mesh and the thickness.", "The moments are sizes, for each element's outermost atoms, however deep those lie. Each is within a sphere whose radius is about 0.4 of its atom's shortest bond, so a change in that bond at the face changes the value by that alone.", "The cut breaks 30.7 Al–Al (2.59 to 2.99 Å), 27.9 Fe–Al (2.45 to 2.97 Å) and 2.8 Fe–Fe (2.92 Å) bonds per nm², for the two new faces together.", "The slab is bare and stoichiometric. A learned potential (PET-OMat) chose its cut and starting positions, from which r²SCAN relaxed it. A reconstruction may have been missed, and no other thickness was tried.", "The remaining notes are on the crystal's structure and ground state.", "r²SCAN puts the magnetic metals Cr, Fe and Co too low in energy beside many of their compounds, so one that has been made can seem unstable, most of all where that element is among its competing phases.", "r²SCAN can give a metal moments that are too large, or that the real one lacks, and can choose the wrong order."], "structure": {"cell": {"a": 11.227, "b": 6.391, "c": 8.587, "beta": 104.7}, "sites": [["Fe", "4e", 0, 0.0783, 0.25], ["Fe", "8f", 0.1758, 0.4278, 0.4248], ["Al", "8f", 0.0602, 0.4268, 0.1384], ["Al", "8f", 0.0968, 0.1292, 0.5473], ["Al", "8f", 0.1292, 0.2146, 0.894], ["Al", "8f", 0.2234, 0.1148, 0.2805]], "relaxed_in": "r²SCAN", "starting_structure": "a calculated one from the Open Quantum Materials Database", "slab": {"atoms": 88, "thickness_A": 16.6, "surface_cell": {"a": 6.39, "b": 11.23, "gamma": 90.0}}}, "values": {"surface_energy_J_per_m2": 1.72, "work_function_eV": 4.14, "tensile_surface_stress_averaged_over_directions_N_per_m": 0.6, "outer_atoms_move_out_from_slab_middle_A": {"Al": -0.03}, "moment_within_spheres_of_topmost_atoms_μB": {"Fe": 2.36}, "their_moment_within_spheres_in_the_crystal_μB": {"Fe": 1.08}}, "ground_state": {"method": "r²SCAN", "program": "dft", "energy_above_hull_meV_per_atom": 10, "magnetic_order": "antiferromagnetic"}, "notes_on_the_results": {"notes": ["The remaining notes are on the crystal's structure and ground state.", "Against the structure on which the magnetic orders were first compared, the lowest one's relaxation shifts atoms by up to 0.05 Å."]}, "run_times": {"this_property": ["The learned potential PET-OMat, first guess at the structure, which DFT may not use (44 atoms): 9 s on 4 vCPUs (AMD EPYC).", "The learned potential PET-OMat, screening and relaxations of candidate slabs, 4 runs: from 95 s (at most 96 atoms, 1 face) to 5.1 min (at most 200 atoms, 6 faces) on 16 vCPUs, summing to 12 min.", "r²SCAN relaxation in a fixed cell (88 atoms, 18 k-points, spin-polarised, cell with vacuum, 5 steps): 3.9 min on 16 vCPUs (AMD EPYC).", "r²SCAN single point (88 atoms, 45 k-points, spin-polarised, cell with vacuum): 10 s on one H100 GPU.", "r²SCAN single point (44 atoms, 405 k-points, spin-polarised): 2.1 min on 16 vCPUs (AMD EPYC).", "r²SCAN relaxation in a fixed cell, 2 runs (88 atoms, spin-polarised, cell with vacuum): 5.0 min (15 k-points, 7 steps) and 6.4 min (24 k-points, 5 steps) on 16 vCPUs (Intel Xeon).", "r²SCAN single point, 4 runs (spin-polarised): from 2.4 min (44 atoms, 360 k-points) to 7.2 min (88 atoms, 45 k-points, cell with vacuum) on 16 vCPUs (Intel Xeon), summing to 23 min.", "Together these used 14 vCPU-hours and 10 s of an H100.", "These runs were for 3 cuts of its faces together."]}}